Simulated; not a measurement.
{"formula": "LiPdGaF6", "space_group": "P-31c", "property": "altermagnetism and spin splitting", "method": {"name": "r²SCAN", "program": "dft", "known_error": "Its classing of a given order agreed with a second analysis for all 137 antiferromagnets in our tests, and r²SCAN overstated the largest splitting by 40% in the one metal that we set against photoemission (Yang et al., arXiv:2405.12575)."}, "notes": ["In the calculated order, spins are opposed in all of the Pd–Pd pairs at 4.61 Å and in none at 5.06 Å. The real crystal's pattern can be another.", "A mean splitting is over a k-mesh with points where symmetry allows no splitting, which in our tests made it typically 5% too low, and can hide most of a small one.", "The remaining notes are on the crystal's structure and ground state.", "r²SCAN can choose the wrong magnetic order, or give one to a crystal that really has none."], "caution": "The crystal's structure or ground state is in some doubt; see the notes after the results.", "structure": {"cell": {"a": 5.056, "c": 9.228}, "sites": [["Li", "2c", "1/3", "2/3", 0.25], ["Pd", "2b", 0, 0, 0], ["Ga", "2d", "2/3", "1/3", 0.25], ["F", "12i", 0.0149, 0.3622, 0.6364]], "relaxed_in": "r²SCAN", "starting_structure": "a calculated one from the Materials Project"}, "values": {"is_altermagnet": true, "largest_spin_moment_within_a_sphere_μB": 1.47, "wave_type": "g", "mean_splitting_in_the_top_1_eV_of_filled_states_eV": 0.004, "mean_splitting_in_the_bottom_1_eV_of_empty_states_eV": 0.005, "largest_splitting_in_those_filled_states_eV": 0.024, "is_clearly_below_other_sorts_of_order": true, "best_other_order_less_best_altermagnet_meV_per_magnetic_atom": 2.9}, "ground_state": {"method": "r²SCAN", "program": "dft", "energy_above_hull_meV_per_atom": 0, "magnetic_order": "antiferromagnetic"}, "notes_on_the_results": {"notes": ["It is an altermagnet, of g-wave type. No translation or inversion takes one spin's atoms to the other's, but a twofold rotation does. So the two spins' bands are split, with a sign that changes across four surfaces through Γ. Of the orders that were searched, the best that isn't an altermagnet lies 2.9 meV per Pd higher. That compares the best order of each sort on the structure and k-points of the search's rougher runs, and so leaves out what each gains by relaxing. An order that alternates from cell to cell is no altermagnet. For each of the 3 distinct ways to double the cell, the one that is most like this order was also run, with no atom moved from this order's own relaxed structure. The lowest of those, which alternates across the (001) planes, lies 4.2 meV per Pd higher. The energy that is given for the best other order counts the lowest of the doubled cells too.", "The splittings leave out spin–orbit coupling, and are between each band and the same band of the other spin at its k-point. The largest splitting found in the top 1 eV of the filled states is 0.024 eV, between −0.26 and −0.23 eV from the valence top, at a point near k = (0.33, 0, 0.27). Bands are paired in order of energy, which understates a splitting where they cross. Here k is in the reciprocal axes of the conventional cell.", "The remaining notes are on the crystal's structure and ground state.", "Without a U, the gap in r²SCAN of a compound with moments on an open d shell can be several times too narrow."]}, "run_times": {"this_property": ["r²SCAN single point, 4 runs (spin-polarised): from 10 s (18 atoms, 144 k-points) to 33 s (36 atoms, 72 k-points) on 16 vCPUs (AMD EPYC), summing to 85 s."]}}